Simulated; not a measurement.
{"property": "core-level binding energies and their shifts (XPS)", "surface": "Ge(100)-(2×1), with one OH and one H on each dimer, and every OH on the same side of the row", "species": "What this step leaves on the surface.", "step": "First ligand exchange, on Ge(100)-(2×1), with one OH and one H on each dimer, and every OH on the same side of the row: Ti(NMe₂)₄ binds at O–H and loses NMe₂ as HNMe₂", "equation": "O–H* + Ti(NMe₂)₄ → O–Ti(NMe₂)₃* + HNMe₂", "notation": "A star marks what is bound to the surface. NMe₂ is dimethylamido.", "molecules": ["Ti(NMe₂)₄, tetrakis(dimethylamido)titanium (TDMAT)", "HNMe₂, dimethylamine"], "structure_from": "r²SCAN+rVV10 in our DFT code relaxed it, after a search with a learned potential. In that functional the step's energy is -1.40 eV, where a negative one is downhill. That doesn't show that the step occurs, and the product may have lower forms.", "series": ["Core levels after a step on several surfaces: Ti(NMe₂)₄ binds at X–H and loses NMe₂ as HNMe₂, changing the surface", "Core levels after a step on Ge(100)-(2×1), with one OH and one H on each dimer, and every OH on the same side of the row: M(NMe₂)₄ binds at O–H and loses NMe₂ as HNMe₂, changing the central atom M", "Core levels after a step on Ge(100)-(2×1), with one OH and one H on each dimer, and every OH on the same side of the row: TiL₄ binds at O–H and loses L as HL, changing the ligand L"], "slab": "The slab was cut from the bulk crystal, with 7 atomic layers and an H-capped back. The lowest 2 layers and their H are held. The best arrangements from annealing with the learned potential PET-MAD-S were at most 0.01 eV lower in DFT. Here its cell has 56 Ge, 4 O, 41 H, Ti, 6 C and 3 N in all, on 1.28 nm², which makes 0.78 of the added species per nm².", "definition": "A binding energy is the energy that takes one electron out of that atom's core shell, with the other electrons relaxed and the nuclei held, as in the main line of an X-ray photoelectron spectrum (XPS). It counts from the clean face's vacuum level, with the substrate's own lines held where they are on the clean face, as spectra are aligned in practice. A measured spectrum counts from the sample's Fermi level, and so lies several eV lower, so it's the distances between the lines here, the substrate's included, that compare with one. A shift is this line less the other, so that a positive one is a higher binding energy. Its initial-state part is the change in the depth of the shell's Kohn–Sham level without a hole, and its final-state part is the rest, which is negative where the hole is better screened. Satellites, multiplets and vibrations are left out.", "method": "Plane-wave PAW DFT in VASP 6.6.1, in r²SCAN, HSE06 and PBEsol, all on that one structure, with a cutoff of 450 eV, real-space projectors, Gaussian smearing of 0.05 eV, a shifted 2×2 mesh, and the Coulomb kernel cut off across the vacuum. The PAW files are Ge_d, O, H, Ti_sv, C and N_GW. Each energy is the difference of two self-consistent total energies, with and without the hole (ΔSCF). The hole is spherical and has no spin, and the rest of the core is frozen. The runs have no spin. The electron leaves the slab. Our own classical correction turns the thin slab, with a hole in every cell, into a thick solid with one hole. It treats the hole as a charge in a layered dielectric (after Komsa and Pasquarello, Phys. Rev. Lett. 110, 095505, 2013), whose permittivity is the slab's own answer to a field in r²SCAN. With a hole the bands' fillings are held, with few or no empty bands, so VASP's warnings of too few bands and of their order are expected. The energy is minimised until a step gains under 3 meV, or for at most 16 steps (twice, if those still gain over 30), in PBEsol from the ground state's orbitals, and then in each other functional from the last one's. That aims at the state which grows out of the ground state, though where the hole pulls an empty level down, electrons can drift into it. Ge's 3d shell is in the valence, so a hole in its 3p shell stands in for one in 3d. HSE06 took one point of that mesh, plus r²SCAN's change from there to the whole mesh. Charges are Bader's, from critic2, and count the hole's own. They're only a rough guide to a shift, since a hole makes its atom's basin swell, and the border between two atoms of one element moves easily. So a species' gain of Bader electrons overstates what the hole draws from the slab, most of all where its atom is bonded to the surface. A bond here is a distance within about 0.4 Å of the sum of two covalent radii.", "scale": "The calculation gives only differences, so each functional is made to match one measured line of each element, which no shift depends on: Ti 2p3/2 at 453.8 eV from the Fermi level in titanium (as given by the X-Ray Data Booklet), with HSE06 made to match r²SCAN on TiCl4 gas instead; N 1s at 405.52 eV in NH3 gas (as given by Jana and Herbert, 2023); C 1s at 290.84 eV in CH4 gas (as given by Wang and Chong, 2025); O 1s at 539.9 eV in H2O gas (as given by Ozaki et al., 2016); Ge 3d5/2 at 36.85 eV in GeH4 gas (our estimate from the unresolved doublet's 36.9 eV in Perry and Jolly, 1973, on a later calibration). ", "known_errors": "Our lab check was on bare and ended faces of Si, Ge, diamond and SiC, small organic molecules on Si and Ge, and bare III–V faces. r²SCAN missed 31 measured shifts between two lines of one element in one sample by 0.12 eV on average, or 25% of their mean size (HSE06 by 0.12 eV and PBEsol by 0.14 eV), and by 0.6 at most, and had the right sign in 24 of the 25 of 0.2 eV or more. It missed 6 distances between lines of unlike elements by 0.17 eV on average, or 0.06% (HSE06 by 0.16 eV and PBEsol by 0.24 eV), and by 0.3 at most. In a change of those from one species or surface to another it missed by 0.23 eV, or 25% of the changes' mean size. That met our own marks. It had no case like this one, with such a species on this sort of substrate, so these values' errors may be larger. A transition metal's own line in a compound is less sure: r²SCAN missed 6 measured shifts of Ti, Cr, Fe and Co between gases by 0.45 eV on average, or 18% (HSE06 by 0.30 eV). The scale of Ti is set in a metallic crystal, and carries over to other materials less well. On such scales r²SCAN's binding energies of gases were off from measurements by -0.1 to +0.1 eV for Sn, -1.2 to -0.3 eV for Ti, -1.1 to -0.3 eV for Cr, +0.3 to +0.4 eV for Fe and +0.2 to +0.9 eV for Co (at most 0.3%), and no other element was tested. A distance between such a line and another element's has that error too, and shifts between like compounds should be surer. On the molecules by which we chose the PAW files, r²SCAN's shifts differed on average from those of all-electron PySCF, whose whole core relaxes, by 0.09 eV for Ti (3%; 3 molecules; 0.10 eV in the final-state part alone), 0.04 eV for N (1%; 8 molecules; 0.02 eV in the final-state part alone), 0.05 eV for C (1%; 10 molecules; 0.03 eV in the final-state part alone), 0.03 eV for O (2%; 8 molecules; 0.05 eV in the final-state part alone) and 0.04 eV for Ge (1%; 5 molecules; 0.10 eV in the final-state part alone). In tests on a few insulators and semiconductors, a line moved by 0.03 eV on average and 0.16 at most with the holes twice as far apart, at the same coverage (21 holes, in PBEsol); by 0.03 eV on average and 0.10 at most with a thicker slab (9 holes, in PBEsol); by 0.01 eV on average and 0.08 at most with a finer k-mesh (15 holes, in PBEsol); by 0.03 eV on average and 0.13 at most with a cutoff of 600 eV and exact projectors (9 holes, in r²SCAN). No shift of a surface species from a free molecule was checked against measurements, and such a one also has the error of the face's vacuum level. The lines are for this coverage, and include the field of the species in the other cells. In three PBEsol tests outside metals, a quarter of the coverage moved a line by 0.14 to 0.37 eV, or 14 to 27% of the species' change to the vacuum level. A line also depends on its structure: bonds 0.02 Å shorter moved one molecule's Hf 4f by 0.22 eV.", "substrate": {"about": "Its own lines are of a hole on one atom near the clean slab's middle, which is only 6 Å under its outermost atoms, moved by their initial-state shifts to the mean of that element's atoms there.", "binding_energy_eV": {"Ge 3d5/2": {"r²SCAN": 33.84, "HSE06": 33.95, "PBEsol": 33.87}}, "standard_deviation_of_those_atoms'_levels_in_r²SCAN_eV": {"Ge": 0.11}, "electronic_permittivity_in_the_slab's_middle_in_r²SCAN": 14.0, "change_of_the_vacuum_level_from_the_clean_face's_in_r²SCAN_eV": -0.48}, "lines": [{"line": "Ti 2p3/2", "atom": "Ti1", "which_is": "Ti in C6H18N3Ti, bonded to 3 N, and to O of the surface", "atoms_like_it_with_itself": 1, "bond_lengths_ang": {"N": [1.89, 1.89, 1.96], "surface O": [1.82]}, "height_over_the_clean_face's_outermost_heavy_atom_ang": 1.7, "doubt": "Its energy was slow to settle, probably as electrons drifted into a level that the hole pulls down. So every functional's value may include some or all of that transfer, and a measured line may be split, or lie higher. ", "binding_energy_eV": {"r²SCAN": 460.36, "HSE06": 460.39, "PBEsol": 460.06}, "shifts": [{"from": "free Ti(NMe2)4's Ti bonded to 4 N", "eV": {"r²SCAN": -0.21, "HSE06": -0.18, "PBEsol": -0.25}, "initial-state_part_in_r²SCAN_eV": 0.95, "final-state_part_in_r²SCAN_eV": -1.16}], "in_r²SCAN": {"bader_charge_without_and_with_the_hole_e": [2.08, 1.81], "species'_gain_of_bader_electrons_with_the_hole": 0.37, "correction_for_the_hole's_images_already_included_eV": 3.05}}, {"line": "N 1s", "atom": "N2", "which_is": "N in C6H18N3Ti, bonded to 2 C and Ti", "atoms_like_it_with_itself": 3, "bond_lengths_ang": {"C": [1.45, 1.46], "Ti": [1.96]}, "hydrogen_bonds": ["accepted from O, 1.85 Å from the H"], "height_over_the_clean_face's_outermost_heavy_atom_ang": 2.1, "binding_energy_eV": {"r²SCAN": 402.46, "HSE06": 402.52, "PBEsol": 402.61}, "shifts": [{"from": "free Ti(NMe2)4's N bonded to 2 C and Ti", "eV": {"r²SCAN": -0.37, "HSE06": -0.38, "PBEsol": -0.39}, "initial-state_part_in_r²SCAN_eV": 0.73, "final-state_part_in_r²SCAN_eV": -1.1}], "in_r²SCAN": {"bader_charge_without_and_with_the_hole_e": [-1.27, -1.2], "species'_gain_of_bader_electrons_with_the_hole": 0.18, "range_of_the_like_atoms'_initial-state_shifts_from_this_one_eV": [-0.05, 0.01], "correction_for_the_hole's_images_already_included_eV": 3.11}}, {"line": "C 1s", "atom": "C3", "which_is": "C in C6H18N3Ti, bonded to 3 H and N", "atoms_like_it_with_itself": 6, "bond_lengths_ang": {"H": [1.1, 1.1, 1.1], "N": [1.45]}, "height_over_the_clean_face's_outermost_heavy_atom_ang": 1.1, "binding_energy_eV": {"r²SCAN": 289.87, "HSE06": 289.91, "PBEsol": 289.8}, "shifts": [{"from": "free Ti(NMe2)4's C bonded to 3 H and N (the mean of 8 such atoms, at 290.83 eV in r²SCAN, which lie from 290.77 to 290.88)", "eV": {"r²SCAN": -0.95, "HSE06": -0.94, "PBEsol": -1.0}, "initial-state_part_in_r²SCAN_eV": 0.48, "final-state_part_in_r²SCAN_eV": -1.43}], "in_r²SCAN": {"bader_charge_without_and_with_the_hole_e": [0.36, -0.77], "species'_gain_of_bader_electrons_with_the_hole": 0.11, "range_of_the_like_atoms'_initial-state_shifts_from_this_one_eV": [-0.19, 0.18], "correction_for_the_hole's_images_already_included_eV": 2.96}}, {"line": "O 1s", "atom": "O4", "which_is": "surface O bonded to Ge, and to Ti of the species", "atoms_like_it_with_itself": 1, "bond_lengths_ang": {"Ge": [1.77], "species Ti": [1.82]}, "height_over_the_clean_face's_outermost_heavy_atom_ang": 0.0, "binding_energy_eV": {"r²SCAN": 534.77, "HSE06": 534.75, "PBEsol": 534.83}, "in_r²SCAN": {"bader_charge_without_and_with_the_hole_e": [-1.23, -0.76], "correction_for_the_hole's_images_already_included_eV": 2.83}}], "agreement_of_the_functionals": {"shifts_whose_sign_they_agree_on": 3, "shifts_whose_sign_they_disagree_on": 0, "their_mean_span": "0.05 eV, or 9% of the shifts' mean size"}, "clean_face's_top_atoms'_binding_energies_in_r²SCAN_eV": ["O bonded to H and Ge, 0.0 Å deep: 536.06"], "structure": {"about": "In Å, with z along the outward normal. The atoms with lines are numbered, and the rest of the species and the slab's nearest atoms follow.", "cell_ang": [[11.313, 0.0, 0.0], [0.0, 11.313, 0.0], [0.0, 0.0, 26.0]], "atoms": ["Ti1 0.00 0.00 0.00", "N2 1.85 0.51 0.37", "C3 -0.64 2.71 -0.57", "O4 -0.16 -0.72 -1.66", "C -1.36 -2.44 1.03", "N -0.57 -1.25 1.29", "C -0.18 -1.13 2.68", "H -0.79 -3.35 1.28", "H -2.28 -2.45 1.63", "H -1.64 -2.50 -0.02", "H -1.05 -1.09 3.34", "H 0.40 -0.21 2.83", "H 0.44 -1.98 3.00", "C -1.88 1.97 1.36", "N -0.94 1.61 0.33", "H -2.08 1.12 2.00", "H -2.84 2.31 0.92", "H -1.50 2.80 1.98", "H 0.04 2.40 -1.37", "H -1.55 3.11 -1.03", "H -0.15 3.54 -0.04", "C 2.82 -0.57 0.25", "C 2.27 1.49 1.35", "H 2.50 -1.30 -0.49", "H 3.80 -0.18 -0.06", "H 2.97 -1.09 1.21", "H 1.54 2.30 1.41", "H 2.38 1.05 2.35", "H 3.24 1.93 1.08", "Ge 0.19 -1.20 -3.33", "H 2.34 1.58 -1.06", "H -3.43 -9.05 -1.88", "H 5.22 -0.53 -1.91", "H -0.50 -6.10 -1.87", "O -3.18 -3.58 -1.68", "H 2.31 -3.37 -1.88", "O 2.72 2.26 -1.67", "H -3.88 -4.17 -1.36", "Ge -3.74 -8.65 -3.34", "Ge 1.95 -2.99 -3.33", "Ge -0.89 -5.79 -3.32", "Ge 4.79 -0.16 -3.34", "Ge 1.13 0.69 -4.58", "Ge -1.86 -7.67 -4.56", "Ge -1.72 -2.14 -4.55"]}, "run_times": ["the ground state of a slab in VASP, in PBEsol and then r²SCAN, with its answer to a field (111 atoms): 1,182 s on 16 vCPUs (AMD EPYC).", "the ground state of a slab in VASP, in PBEsol and then r²SCAN and then HSE06 (111 atoms): 2,837 s on 16 vCPUs (Intel Xeon).", "a core hole of a slab in VASP, in PBEsol and then r²SCAN, 4 runs (111 atoms): 625 to 1,798 s each on 16 vCPUs (AMD EPYC, Intel Xeon).", "a core hole of a slab in VASP, in PBEsol and then r²SCAN and then HSE06, 4 runs (111 atoms): 1,429 to 1,669 s each on 16 vCPUs (AMD EPYC, Intel Xeon)."]}